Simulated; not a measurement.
{"formula": "BaCaMg2Si2", "space_group": "P-3m1", "property": "phonon spectrum", "method": {"name": "harmonic phonons by finite displacements in r²SCAN", "program": "The DFT code for the forces and phonopy 4.13 for the interpolation, with our own scripts for the force constants and sums", "known_error": "In our tests on crystals that r²SCAN makes metals without moments, the entropy at 298 K was typically 2% from the measured one and at worst 13% too low (13 crystals), the highest optical frequency at Γ, without any longitudinal shift, typically 4% and at worst 14% (14), and the zone's boundary wasn't tested."}, "notes": ["The force constants are from frozen waves at 4 distinct wavevectors, on a superlattice that is at least 9 Å across. The softest waves were calculated again with more k-points.", "The electrons are smeared by 0.15 eV, which weakens any anomaly that comes from the Fermi surface.", "On a superlattice under 10 Å across the displacements may be off by 5% or more, since it has few of the long waves on which they rest.", "The sums over the modes are given whether or not the crystal survives to each temperature, and leave out anharmonicity, thermal expansion and the electrons' part.", "The k-points can move a metal's low modes far: in our tests a denser mesh raised one by half in one metal, and made a large imaginary one real in another.", "An instability that the Fermi surface causes between the calculated wavevectors could be missed, as could a weak one to a uniform strain.", "The Debye temperature is that of a Debye spectrum with the same mean frequency, and can lie far from the usual one, which rests on the sound waves.", "The dispersion's lines are in the reciprocal axes of the conventional cell, and run from Γ up to the wave that doubles the primitive cell. A point with * is interpolated, which is least sure for the lowest branches, and can make a real mode imaginary. On a superlattice under 10 Å across, a low mode with * can be off by half or more, as one was in our test of HfVGe."], "values": {"has_imaginary_modes": false, "highest_frequency_cm-1": 316, "optical_frequencies_at_gamma_cm-1": [81, 81, 93, 133, 154, 154, 169, 191, 200, 213, 213, 306, 306, 316, 316], "frequencies_at_zone_boundary_cm-1": {"M": [34, 64, 80, 102, 117, 124, 131, 149, 158, 167, 207, 222, 251, 269, 272, 294, 307, 309], "A": [55, 55, 64, 64, 74, 99, 153, 153, 153, 181, 194, 209, 214, 214, 306, 306, 316, 316], "L": [65, 72, 76, 82, 117, 122, 128, 148, 166, 167, 210, 223, 259, 268, 273, 293, 308, 308]}, "dispersion_cm-1": {"(ζ, 0, 0)": {"ζ = 0": [0, 0, 0, 81, 81, 93, 133, 154, 154, 169, 191, 200, 213, 213, 306, 306, 316, 316], "ζ = 1/8*": [31, 34, 53, 82, 84, 97, 140, 154, 156, 170, 192, 195, 212, 220, 305, 307, 314, 314], "ζ = 1/4*": [53, 56, 65, 93, 95, 108, 144, 161, 162, 173, 180, 210, 217, 231, 301, 305, 309, 311], "ζ = 3/8*": [43, 62, 76, 100, 110, 123, 131, 152, 165, 167, 208, 212, 231, 257, 288, 296, 308, 311], "ζ = 1/2": [34, 64, 80, 102, 117, 124, 131, 149, 158, 167, 207, 222, 251, 269, 272, 294, 307, 309]}, "(ζ, ζ, 0)": {"ζ = 0": [0, 0, 0, 81, 81, 93, 133, 154, 154, 169, 191, 200, 213, 213, 306, 306, 316, 316], "ζ = 1/6*": [57, 58, 66, 93, 101, 117, 137, 159, 162, 176, 197, 201, 224, 233, 301, 306, 306, 308], "ζ = 1/4*": [53, 67, 77, 101, 109, 117, 129, 148, 171, 189, 206, 217, 241, 251, 285, 298, 304, 310], "ζ = 1/3*": [66, 66, 78, 104, 104, 106, 135, 135, 193, 193, 211, 215, 250, 250, 291, 291, 294, 313], "ζ = 1/2": [34, 64, 80, 102, 117, 124, 131, 149, 158, 167, 207, 222, 251, 269, 272, 294, 307, 309]}, "(0, 0, ζ)": {"ζ = 0": [0, 0, 0, 81, 81, 93, 133, 154, 154, 169, 191, 200, 213, 213, 306, 306, 316, 316], "ζ = 1/8*": [17, 17, 23, 80, 80, 102, 133, 153, 153, 168, 190, 204, 213, 213, 306, 306, 316, 316], "ζ = 1/4*": [33, 33, 45, 76, 76, 112, 139, 153, 153, 169, 190, 210, 213, 213, 306, 306, 316, 316], "ζ = 3/8*": [47, 47, 64, 70, 70, 106, 150, 153, 153, 176, 191, 211, 214, 214, 306, 306, 316, 316], "ζ = 1/2": [55, 55, 64, 64, 74, 99, 153, 153, 153, 181, 194, 209, 214, 214, 306, 306, 316, 316]}}, "density_of_states": {"bin_width_cm-1": 20, "percent_of_modes": [0, 1, 7, 9, 6, 10, 5, 7, 9, 5, 9, 5, 5, 2, 6, 15]}, "mean_frequency_cm-1": 180, "mean_frequency_by_element_cm-1": {"Ba": 74, "Ca": 167, "Mg": 214, "Si": 204}, "debye_temperature_of_the_mean_frequency_K": 345, "widest_gap_cm-1": 0, "zero_point_energy_meV_per_atom": 33.4, "vibrational_free_energy_meV_per_atom": {"50 K": 33, "100 K": 29, "200 K": 10, "298 K": -19, "600 K": -151, "1000 K": -385}, "vibrational_entropy_J_per_K_mol_atoms": {"50 K": 3.7, "100 K": 11.2, "200 K": 24.0, "298 K": 32.9, "600 K": 49.7, "1000 K": 62.3}, "isochoric_heat_capacity_J_per_K_mol_atoms": {"50 K": 7.0, "100 K": 14.9, "200 K": 21.3, "298 K": 23.2, "600 K": 24.5, "1000 K": 24.8}, "isochoric_specific_heat_at_298_K_J_per_g_K": 0.493, "mean_on_site_force_constant_N_per_m": {"Ba": 51, "Ca": 78, "Mg": 76, "Si": 76}, "rms_displacement_along_one_axis_at_298_K_Å": {"Ba": 0.112, "Ca": 0.117, "Mg": 0.129, "Si": 0.102}, "rms_displacement_along_one_axis_at_0_K_Å": {"Ba": 0.043, "Ca": 0.056, "Mg": 0.065, "Si": 0.058}, "rms_displacement_by_axis_at_298_K_Å": {"Ba": {"c": 0.102, "perpendicular to c": 0.117}, "Ca": {"c": 0.112, "perpendicular to c": 0.119}, "Mg": {"c": 0.173, "perpendicular to c": 0.1}, "Si": {"c": 0.124, "perpendicular to c": 0.09}}}, "structure": {"cell": {"a": 4.704, "c": 8.171}, "sites": [["Ba", "1a", 0, 0, 0], ["Ca", "1b", 0, 0, 0.5], ["Mg", "2d", "1/3", "2/3", 0.3237], ["Si", "2d", "1/3", "2/3", 0.7121]], "relaxed_in": "r²SCAN", "starting_structure": "a calculated one from the Alexandria database"}, "ground_state": {"method": "r²SCAN", "program": "dft", "energy_above_hull_meV_per_atom": 65, "magnetic_order": "none"}, "notes_on_the_results": {"notes": ["The zone's boundary is listed only where a wave doubles the cell. The softest mode there has 40% of its kinetic energy on Mg, 39% on Ba and 19% on Ca. Mg moves furthest.", "The spectrum has no gap wider than 6 cm⁻¹."]}, "run_times": {"this_property": ["r²SCAN single point, 34 runs: from 13 s (6 atoms, 648 k-points) to 74 s (12 atoms, 768 k-points) on 16 vCPUs, summing to 18 min.", "r²SCAN single point (6 atoms, 1,536 k-points): 24 s on 4 vCPUs (AMD EPYC).", "phonopy, phonon spectrum and thermal properties from given force constants (6 atoms): 2 s on 4 vCPUs (Intel Xeon).", "phonopy, phonon density of states from given force constants (6 atoms): 1 s on 4 vCPUs (Intel Xeon).", "phonopy, phonon dispersion from given force constants (6 atoms): 2 s on 4 vCPUs (Intel Xeon).", "Together these used 4.9 vCPU-hours."]}}